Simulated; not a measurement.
{"formula": "SrFeCmO4", "space_group": "I4mm", "property": "magnetic ground state among collinear orders", "method": {"name": "r²SCAN+U (U = 2.5 eV on Fe)", "program": "dft", "known_error": "On oxides and halides with a U in our tests, it told rightly whether a magnet has a net moment or is an antiferromagnet in 158 of 184, missed measured ordered moments by 0.3 μB on average, and gave an order to 10 of 11 that really have none."}, "notes": ["The moments are spins alone, and a site's is that within a sphere whose radius is about 0.4 of its atom's shortest bond.", "A label such as O1 counts that element's sites, in the structure's order.", "The values with spin–orbit coupling rest on a further run, with no atom moved and the spins started along c. All the others leave it out.", "Nearly all the compounds of Cm from which the hull is built are copies of like elements' compounds, so a missing competing phase is likelier than usual.", "The fillings of the 5f orbitals in these states weren't compared, so some of the difference between them may not be a coupling of the spins.", "In our tests on oxides, the gap in r²SCAN with a U missed measured ones by 0.5 eV on average, and was about as often too wide as too narrow."], "caution": "Some of these results are doubtful; see the notes after them.", "values": {"magnetic_order": "antiferromagnetic", "kind_of_order_is_decided_in_this_method": true, "net_moment_μB_per_formula_unit": 0.0, "site_moments_μB": {"Fe": [3.85, -3.85], "Cm": [6.38, -6.38], "O1": [0.09, -0.09], "O2": [0.1, -0.1]}, "with_spin_orbit": {"sizes_of_spin_moments_μB": {"Fe": 3.85, "Cm": 6.2}}, "without_it_on_the_same_k_points": {"sizes_of_spin_moments_μB": {"Fe": 3.85, "Cm": 6.38}}, "list_of_orders": [{"order": "the ground state's order (spins opposed in half of the Cm–Fe pairs at 3.27 Å, all of the Fe–Fe pairs at 3.87 Å, all of the Cm–Cm pairs at 3.87 Å, all of the Cm–Fe pairs at 4.41 Å and none of the Cm–Cm pairs at 5.48 Å)", "energy_meV_per_magnetic_atom": -128}, {"order": "spins opposed in half of the Cm–Fe pairs at 3.27 Å, all of the Fe–Fe pairs at 3.87 Å, all of the Cm–Cm pairs at 3.87 Å, none of the Cm–Fe pairs at 4.41 Å and none of the Cm–Cm pairs at 5.48 Å", "energy_meV_per_magnetic_atom": -126}, {"order": "spins opposed in half of the Cm–Fe pairs at 3.27 Å, all of the Fe–Fe pairs at 3.87 Å, none of the Cm–Cm pairs at 3.87 Å, half of the Cm–Fe pairs at 4.41 Å and none of the Cm–Cm pairs at 5.48 Å", "energy_meV_per_magnetic_atom": -124}, {"order": "Cm opposed to Fe (spins opposed in all of the Cm–Fe pairs at 3.27 Å, none of the Fe–Fe pairs at 3.87 Å, none of the Cm–Cm pairs at 3.87 Å, all of the Cm–Fe pairs at 4.41 Å and none of the Cm–Cm pairs at 5.48 Å)", "energy_meV_per_magnetic_atom": -15.4}, {"order": "parallel spins", "energy_meV_per_magnetic_atom": 0}]}, "structure": {"cell": {"a": 3.854, "c": 12.427}, "sites": [["Sr", "2a", 0, 0, 0], ["Fe", "2a", 0, 0, 0.3611], ["Cm", "2a", 0, 0, 0.7163], ["O", "2a", 0, 0, 0.1896], ["O", "2a", 0, 0, 0.5297], ["O", "4b", 0, 0.5, 0.3474]], "relaxed_in": "r²SCAN+U (U = 2.5 eV on Fe)", "starting_structure": "a guess, made by putting other elements into another crystal's structure, with its cell estimated from like compounds, by learned potentials and a fit to DFT's volumes"}, "ground_state": {"method": "r²SCAN+U", "program": "dft", "energy_above_hull_meV_per_atom": 28}, "notes_on_the_results": {"notes": ["By their coarse meshes of k-points, the list's energies can be several meV off.", "Spins are opposed in half of the Cm–Fe pairs at 3.27 Å and in all of the Cm–Cm pairs at 3.85 Å. The pairs that O bridges at over 140° are Fe–O–Fe at 3.85 Å (170°), all opposed; Cm–O–Fe at 4.41 Å (180°), all opposed; and Cm–O–Cm at 5.45 Å (166°), all parallel.", "This is the lowest state found from nine collinear starts. The list's distances and energies, per Fe or Cm atom, are from rougher runs with fewer k-points, on the structure relaxed from parallel spins. With the two compared states relaxed and with the full k-points, this state lies 129 meV per Fe or Cm atom below parallel spins. The list leaves out further states, from −72 up."]}}